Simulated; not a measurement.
{"formula": "BaPdIn", "space_group": "C2/m", "property": "Bader charges", "method": {"name": "r²SCAN, with Bader's analysis of the density", "program": "our DFT code", "known_error": "In our tests on over 100 crystals, our DFT code's and VASP's mean charges of an element differed by 0.01 e in the median, and by about 0.3 e at most, in perchlorates, where our DFT code's match a calculation with all the electrons."}, "notes": ["A Bader charge is not an oxidation state: in a salt it's usually smaller, and in an alloy it also counts how the atoms share the space.", "Our own script averages the atoms' charges, and gives any maximum of the density on a bond between two like atoms of a non-metal or metalloid to those atoms.", "Electrons between the atoms, as in an electride, count as an atom's unless the density has a maximum there."], "values": {"mean_charges_e": {"Ba": 1.21, "Pd": -0.91, "In": -0.31}, "mean_basin_volumes_Å3": {"Ba": 29.4, "Pd": 26.2, "In": 32.7}}, "structure": {"cell": {"a": 12.833, "b": 4.641, "c": 6.012, "beta": 99.38}, "sites": [["Ba", "4i", 0.1203, 0, 0.3196], ["Pd", "4i", 0.2084, 0, 0.874], ["In", "4i", 0.4017, 0, 0.1756]], "relaxed_in": "r²SCAN", "starting_structure": "a calculated one from the Alexandria database"}, "ground_state": {"method": "r²SCAN", "program": "our DFT code", "energy_above_hull_meV_per_atom": 0, "magnetic_order": "none"}, "run_times": {"this_property": ["Our DFT code, r²SCAN single point with Bader charges (6 atoms, 576 k-points): 29 s on 4 vCPUs (AMD EPYC)."]}}